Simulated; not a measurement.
{"formula": "Ni2CuGa", "space_group": "Pmmn", "property": "orbital make-up of the electronic states", "method": {"name": "r²SCAN, with Löwdin's projections of the states", "program": "our DFT code", "known_error": "In our tests on 61 crystals, our DFT code and VASP agreed within 0.05 eV on a centre and 1 point on a share nine times in ten, but another choice of orbitals often changes a share by 10 to 60% of itself, and typically moves a centre by 0.1 eV, or by 0.3 for an early metal's d and 0.7 for a metal's p."}, "notes": ["Our DFT code projects the states on free atoms' orbitals, made orthogonal by Löwdin's method, and our own script averages over energy, so counts and shares are approximate.", "A shell's centre is the mean energy of the middle 80% of its filled states, over all its element's atoms, and its marks are the means around their 10% and 90% points. Its count includes its share of the bonds, so a formally empty shell has one too.", "Energies are from the Fermi level, and states are counted down to −12 eV, or −17 for Ga 4s and Ga 4p. A shell may have gaps between its marks, so its centre is a mean and needn't be a level. Weight in a distant band can pull a mark far out, and the centre too.", "Densities of states are of both spins, and are converged to about 5%, except beside narrow peaks and in dips. Those at the Fermi level are averaged over about 0.1 eV, so beside a steep edge they take in its tail.", "The rest of the states lies in shells that aren't named, such as most elements' outer s, or in no orbital, as between the atoms. Most metals' empty p shells aren't projected on, so their neighbours' counts and shares take in part of that weight."], "caution": "The crystal's structure or ground state is in some doubt; see the notes after the results.", "structure": {"origin_choice": 2, "cell": {"a": 4.102, "b": 5.29, "c": 4.176}, "sites": [["Ni", "4e", 0.25, 0.5004, 0.2047], ["Cu", "2a", 0.25, 0.25, 0.7077], ["Ga", "2b", 0.25, 0.75, 0.7083]], "relaxed_in": "r²SCAN", "starting_structure": "a calculated one from the Alexandria database"}, "values": {"filled_shells": {"Ni 3d": {"electrons_per_atom": 8.9, "centre_eV": -1.85, "lower_mark_eV": -3.8, "upper_mark_eV": -0.8}, "Cu 3d": {"electrons_per_atom": 9.7, "centre_eV": -3.19, "lower_mark_eV": -4.4, "upper_mark_eV": -1.4}, "Ga 4s": {"electrons_per_atom": 1.3, "centre_eV": -7.63, "lower_mark_eV": -9.8, "upper_mark_eV": -3.1}, "Ga 4p": {"electrons_per_atom": 2.7, "centre_eV": -4.17, "lower_mark_eV": -7.1, "upper_mark_eV": -1.3}}, "states_at_the_fermi_level_per_eV_per_atom": 0.42, "mean_states_per_eV_per_atom_in_ranges_from_the_fermi_level": {"−1.5 to 0 eV": 1.49, "−0.3 to 0 eV": 0.45, "0 to 0.3 eV": 0.4, "0 to 1.5 eV": 0.36}, "shares_at_the_fermi_level_percent": {"Ni 3d": 61, "Ga 4p": 18, "Cu 3d": 7, "Ga 4s": 3, "the rest": 11}, "states_at_the_fermi_level_per_eV_per_atom_of_its_element": {"Ni 3d": 0.51, "Cu 3d": 0.13, "Ga 4s": 0.045, "Ga 4p": 0.3}}, "ground_state": {"method": "r²SCAN", "program": "our DFT code", "energy_above_hull_meV_per_atom": 15, "magnetic_order": "none"}, "notes_on_the_results": {"notes": ["Within 1.5 eV of the Fermi level the density of states, per eV and atom and averaged over about 0.1 eV, is highest (2.90) at −0.90 eV. It stays above half of that from −2.33 to −0.73 eV, which reaches beyond those 1.5 eV. Within 1.5 eV of the Fermi level it is lowest (0.27) at the upper end of that range.", "The remaining notes are on the crystal's structure and ground state.", "The crystal lies 15 meV per atom above another structure of this formula, one from our own calculations in space group I4/mmm."]}, "run_times": {"this_property": ["Our DFT code, r²SCAN single point with density of states (8 atoms, 567 k-points, 3,328-point k-mesh for the density of states): 18 s on 16 vCPUs (AMD EPYC)."]}}